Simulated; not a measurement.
{"formula": "HgTe", "space_group": "P3_221", "property": "point defect", "of": {"defect": "Te on Hg's site"}, "method": {"name": "HSE06 supercell at one k-point, with the atoms held where r²SCAN+rVV10 left them after a search in PBEsol, and corrected for its size", "program": "VASP 6.6.1, with our DFT code for the band gap and the permittivities, and pydefect 0.10.1 for the correction", "known_error": "This sort of defect wasn't checked systematically, but donors' levels deeper than 0.1 eV were 0.3 eV from measured ones on average, and anion vacancies' 0.5 eV."}, "notes": ["Charges from +4 to −2 were calculated, in a supercell of 54 atoms whose images lie 13.0 Å apart. There, at one mean-value k-point, away from Γ, VASP relaxed 24 defect structures with PBEsol, and then, with r²SCAN+rVV10, the best at each charge that the defect held. A relaxation stops, often at its first step in the second functional, once it is predicted to gain under 4 meV more in the first or 8 meV in the second, and that gain is counted. One that runs out of steps may have up to 50 meV left. The size correction (after Kumagai and Oba) uses a static permittivity of 28 to 42 by axis.", "The remaining notes are on the crystal's structure and ground state.", "Without spin–orbit coupling, a narrow gap in r²SCAN+rVV10 of a compound of Sb, Te, Hg or Tl can be too wide as well as too narrow."], "caution": "Some of these results are doubtful; see the notes after them.", "values": {"host_band_gap_eV": 0.95, "stable_charges": null, "transition_levels": [{"charges": "+2/0", "above_valence_band_eV": null, "below_conduction_band_eV": null}, {"charges": "0/-2", "above_valence_band_eV": 0.73, "below_conduction_band_eV": 0.22}]}, "structure": {"cell": {"a": 4.558, "c": 10.284}, "sites": [["Hg", "3a", 0.3374, 0, "2/3"], ["Te", "3b", 0.4695, 0, "1/6"]], "relaxed_in": "r²SCAN+rVV10", "starting_structure": "a calculated one from the Materials Project"}, "ground_state": {"method": "r²SCAN+rVV10", "program": "our DFT code", "energy_above_hull_meV_per_atom": 9, "magnetic_order": "none"}, "notes_on_the_results": {"notes": ["VASP then ran HSE06 on five of the defect's structures and on the perfect cell, with the atoms held. Those are the states that were stable in r²SCAN or might become so, and the hybrid hasn't tested any other charge. The valence-band top is the perfect cell's highest level, moved by r²SCAN's step from its k-point to the true top, and the gap of 1.0 eV is HSE06's by our DFT code. These values leave out spin–orbit coupling, which narrows the ground state's gap by 0.04 eV.", "A carrier is widely spread in the hybrid. In so small a cell its exchange with itself and the size correction then make its level too deep, so that isn't settled.", "As the Fermi level rises through the gap, the defect's charge seems to go from +2 to 0, then −2. (+2/0) isn't settled, and came out 0.10 eV above the valence-band top and 0.86 eV below the conduction-band bottom. It takes more than one electron at once, but there the charge +1 lies 0.01 eV higher, so near that a negative U isn't shown. (0/−2) lies 0.73 eV above the valence-band top and 0.22 eV below the conduction-band bottom. It takes more than one electron at once (negative U), and there the charge −1 lies 0.12 eV higher.", "Counting from the valence-band top, the study from r²SCAN+rVV10's energies, in the same gap, has (0/−2) at 0.61 eV.", "At a charge of +2, it has 6 Te at 2.94 to 3.53 Å, where Hg had 6 Te at 2.73 to 3.63 Å. At a charge of 0, it has 3 Te at 2.80 to 3.08 Å, where Hg had 4 Te at 2.73 to 3.19 Å (of which 1 Te is now 3.49 Å away), and lies 0.6 Å off the site. At a charge of −2, it has 6 Te at 2.92 to 3.45 Å, where Hg had 4 Te at 2.73 to 3.19 Å, and lies 0.3 Å off the site.", "At a charge of +2 a carrier has a wide orbital, which in so small a cell gains up to 0.08 eV too much by exchange with itself, so it may be bound that much less.", "That near the valence-band top, and at so high a charge, (+2/0) may not lie in the gap at all, given the error of the correction for the cell's size. That near the conduction-band bottom, and at so high a charge, (0/−2) may not lie in the gap at all, given the error of the correction for the cell's size. Not every starting structure settled in the search for a distortion that traps an electron at a charge of +2, so a lower state at a charge of +1 may have been missed.", "Places off the site weren't searched at a charge of +4, and so small an ion may lie lower at one. Only the nearest neighbours are listed, so longer bonds may be left out.", "The remaining notes are on the crystal's structure and ground state.", "The crystal lies 9 meV per atom above another structure of this formula, a measured one (COD 1537778) in space group F-43m."]}, "run_times": {"this_property": ["Our DFT code, r²SCAN single point, 2 runs (6 atoms): 9 s (75 k-points) and 18 s (243 k-points) on 4 vCPUs (Intel Xeon Platinum 8488C).", "Our DFT code, r²SCAN single point with band energies, 3 runs (6 atoms, 144 k-points): from 12 s (bands at 18 k-points) to 29 s (bands at 113 k-points) on 4 vCPUs, summing to 59 s.", "Our DFT code, HSE06 single point with band energies (6 atoms, 108 k-points, bands at 4 k-points): 56 s on 16 vCPUs (AMD EPYC).", "Our DFT code, r²SCAN DFPT Γ-point phonons, permittivity and Born charges with their ground state (6 atoms, 144 k-points, 576-point k-mesh for the density and further k-points of its own for the field's response): 76 s on 16 vCPUs (AMD EPYC).", "pydefect, finite-size charge corrections, 27 runs: 2 to 3 s each on 4 vCPUs, summing to 66 s.", "Its runs, timed or not, include those on the perfect crystal, and the semilocal search for the defect's structures."]}}